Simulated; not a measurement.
{"material": "amorphous Si₈₈La₁₂ oxynitride with 75% N", "family": "silicate glasses and oxynitrides", "design": {"base": "Si", "second": "La", "second_percent": 12, "third": null, "third_percent": 0, "fourth": null, "fourth_percent": 0, "nitrogen": 75}, "nominal_atomic_percent": {"La": 4.98, "N": 43.89, "O": 14.63, "Si": 36.5}, "method": "One cell of this glass, which learned potentials quenched from the melt and DFT then relaxed. One cell's values scatter about the glass's. Springs kept the hot anions from pairing. So fast a quench leaves more disorder than a real glass has, and the composition may really crystallise or unmix. VASP then calculated the cells in r²SCAN+rVV10 at one k-point, without spin. A cell counts as relaxed if no force is over 0.15 eV/Å. A learned potential proposes how the ions follow a strain or a field, and directions in which it slides are pinned. That can leave one cell's modulus a fifth too high. The moduli are Voigt's averages, an upper bound. Neighbours are counted within 1.32 times the cation's usual distance to its three nearest anions, and their means are over the cations. The mean bond length averages each kind of bond's median. The formation energy is from the elements' crystals and molecules, whose runs had their own cutoff and k-meshes, with no correction. The electrons' responses are plain r²SCAN's. The spectrum is of independent electrons on a finer mesh, with the empty bands raised by HSE06's shift. Tauc's line is fitted where α is 30,000 to 200,000 per cm, and no gap is given where it ends well below the cells' lowest transitions. The index is at 633 nm, from ε∞ in a finite field, with that spectrum's dispersion.", "check_against_measurements": {"summary": "Against measurements on dense films and bulk glasses of oxides and oxynitrides, this method's mean error, and its root-mean-square error in a change, were: density 1% low and 5% (45 cases); Young's modulus 18% low and 21% (29 cases); index 1% high and 3% (34 cases); dielectric constant κ 3% low and 37% (76 cases); Tauc gap 13% low and 23% (31 cases, and 1 with no value). Over amorphous materials of all sorts, they were 1% high and 2% for 50 bond lengths, and 1% high and 13% for 53 coordination numbers. No formation energy or thermal conductivity was compared.", "properties": {"density": {"bar": "met", "least_change_taken_as_resolved": "12%"}, "Young's modulus": {"bar": "missed, with an error in a change of 21% (23% among films), against a bar of 11% and 64% for predicting no change", "least_change_taken_as_resolved": "26%"}, "refractive index": {"bar": "missed, with an error in a change of 4.1% among films, against a bar of 3.5% and 19% for predicting no change", "least_change_taken_as_resolved": "7%"}, "dielectric constant κ": {"bar": "missed, with an error in a change of 37% (45% among films), against a bar of 15% and 90% for predicting no change", "least_change_taken_as_resolved": "45%"}, "Tauc gap": {"bar": "missed, with an error in a change of 23%, against a bar of 9% and 39% for predicting no change", "least_change_taken_as_resolved": "26%"}, "mean bond length": {"bar": "missed, with an error in a change of 2.7% among films, against a bar of 2% and 22% for predicting no change", "least_change_taken_as_resolved": "4%"}, "mean coordination number": {"bar": "missed, with an error in a change of 13% (15% among films), against a bar of 10% and 69% for predicting no change", "least_change_taken_as_resolved": "17%"}}}, "atoms_in_the_cell": {"La": 5, "N": 43, "O": 15, "Si": 36}, "density_g_per_cm3": 3.431, "youngs_modulus_gpa": 166.438, "mean_coordination": 4.244, "mean_bond_length_angstrom": 1.869, "formation_energy_ev_per_atom": -1.606, "bulk_modulus_gpa": 109.843, "shear_modulus_gpa": 66.71, "failures": [], "structure_from_the_learned_potential": {"cubic_cell_side_angstrom": 10.734, "positions_angstrom": {"La": [[8.42, 9.986, 7.953], [2.833, 0.448, 6.12], [7.03, 1.425, 0.313], [6.364, 2.969, 6.976], [10.259, 1.455, 2.835]], "N": [[5.219, 10.388, 3.626], [7.172, 0.232, 5.715], [10.688, 4.965, 4.952], [5.685, 3.66, 4.69], [9.35, 0.948, 0.78], [3.745, 8.515, 10.499], [6.855, 8.022, 8.056], [5.767, 10.113, 0.8], [7.424, 9.447, 3.163], [3.117, 2.966, 0.036], [8.211, 5.766, 9.074], [4.027, 5.566, 0.733], [8.761, 2.575, 4.46], [2.27, 2.053, 8.021], [8.978, 4.843, 0.871], [5.654, 2.12, 2.286], [9.942, 8.812, 1.61], [4.41, 9.435, 7.765], [3.433, 0.526, 1.648], [10.208, 8.841, 6.664], [6.408, 4.807, 2.096], [6.481, 3.884, 10.286], [1.621, 2.534, 2.6], [1.391, 1.147, 0.004], [1.25, 9.786, 4.731], [2.428, 5.445, 9.221], [0.051, 6.22, 2.415], [5.977, 8.379, 5.386], [9.887, 7.996, 3.965], [6.111, 6.701, 10.673], [1.751, 7.994, 8.323], [8.431, 4.651, 6.537], [10.641, 6.355, 7.802], [4.488, 4.495, 6.886], [1.504, 7.073, 5.481], [4.204, 7.012, 7.785], [1.417, 2.39, 5.494], [5.049, 7.897, 2.397], [0.146, 6.907, 10.531], [3.889, 0.511, 9.669], [8.688, 1.688, 7.069], [2.829, 4.49, 4.439], [8.538, 5.277, 3.796]], "O": [[3.599, 8.525, 4.697], [4.783, 1.264, 7.161], [1.859, 8.095, 2.802], [6.53, 0.429, 8.882], [10.569, 9.659, 9.943], [8.79, 3.124, 9.391], [8.426, 8.256, 10.086], [0.011, 3.454, 7.743], [7.975, 7.078, 2.066], [9.59, 0.066, 4.767], [3.601, 1.743, 4.143], [4.769, 6.172, 4.604], [1.155, 4.63, 0.586], [10.255, 1.042, 8.888], [1.945, 4.784, 6.863]], "Si": [[0.655, 7.685, 6.963], [0.307, 7.883, 2.5], [5.885, 9.435, 2.306], [10.559, 0.554, 10.431], [9.147, 5.569, 7.68], [4.893, 7.684, 4.163], [2.721, 4.635, 0.016], [1.578, 5.329, 5.312], [4.442, 4.69, 5.18], [5.696, 5.057, 0.481], [1.454, 3.093, 7.037], [8.088, 4.409, 10.119], [4.131, 10.257, 0.331], [5.471, 8.117, 7.111], [3.447, 8.296, 8.719], [2.056, 8.361, 4.429], [4.995, 0.224, 8.378], [10.402, 9.42, 5.123], [5.977, 3.502, 3.092], [3.476, 5.469, 7.779], [1.082, 6.581, 9.106], [9.939, 8.377, 10.677], [9.059, 4.149, 5.033], [2.635, 1.733, 9.596], [4.629, 7.291, 0.73], [8.627, 8.406, 2.704], [7.965, 5.45, 2.217], [9.639, 2.37, 8.208], [6.517, 9.89, 4.665], [8.519, 1.215, 5.482], [2.364, 1.861, 1.25], [4.52, 1.019, 2.93], [2.303, 2.846, 4.114], [7.258, 7.195, 9.463], [10.595, 5.542, 0.875], [10.003, 6.119, 3.916]]}}, "structure_relaxed_by_dft": {"cubic_cell_side_angstrom": 10.723, "positions_angstrom": {"La": [[8.436, 9.982, 7.965], [2.857, 0.451, 6.09], [7.007, 1.432, 0.31], [6.378, 2.966, 6.995], [10.226, 1.49, 2.799]], "N": [[5.221, 10.378, 3.633], [7.183, 0.208, 5.73], [10.678, 4.953, 4.944], [5.684, 3.646, 4.699], [9.32, 0.935, 0.763], [3.737, 8.504, 10.493], [6.865, 8.016, 8.043], [5.756, 10.096, 0.8], [7.423, 9.435, 3.157], [3.111, 2.96, 0.039], [8.19, 5.767, 9.074], [4.011, 5.556, 0.744], [8.724, 2.575, 4.454], [2.288, 2.051, 8.007], [8.963, 4.828, 0.876], [5.639, 2.119, 2.283], [9.943, 8.806, 1.597], [4.423, 9.421, 7.758], [3.424, 0.519, 1.654], [10.177, 8.833, 6.653], [6.398, 4.797, 2.095], [6.462, 3.873, 10.266], [1.609, 2.532, 2.599], [1.384, 1.144, 0.004], [1.262, 9.771, 4.762], [2.429, 5.438, 9.216], [0.06, 6.211, 2.415], [5.982, 8.356, 5.376], [9.883, 7.991, 3.952], [6.088, 6.693, 10.656], [1.747, 7.983, 8.312], [8.411, 4.656, 6.528], [10.619, 6.353, 7.793], [4.489, 4.475, 6.893], [1.503, 7.065, 5.475], [4.203, 6.998, 7.772], [1.418, 2.387, 5.49], [5.045, 7.884, 2.401], [0.139, 6.9, 10.522], [3.896, 0.509, 9.661], [8.684, 1.688, 7.055], [2.83, 4.483, 4.433], [8.528, 5.283, 3.788]], "O": [[3.608, 8.513, 4.695], [4.789, 1.265, 7.15], [1.867, 8.106, 2.8], [6.528, 0.448, 8.874], [10.564, 9.647, 9.907], [8.772, 3.13, 9.364], [8.408, 8.259, 10.09], [0.021, 3.454, 7.743], [7.967, 7.083, 2.041], [9.589, 0.078, 4.745], [3.594, 1.747, 4.13], [4.752, 6.155, 4.618], [1.142, 4.614, 0.575], [10.238, 1.043, 8.874], [1.95, 4.781, 6.857]], "Si": [[0.647, 7.682, 6.952], [0.318, 7.874, 2.486], [5.883, 9.421, 2.304], [10.548, 0.549, 10.411], [9.107, 5.6, 7.663], [4.898, 7.66, 4.164], [2.714, 4.625, 0.02], [1.577, 5.324, 5.302], [4.441, 4.67, 5.188], [5.679, 5.046, 0.48], [1.457, 3.087, 7.032], [8.068, 4.406, 10.109], [4.118, 10.239, 0.337], [5.479, 8.099, 7.097], [3.444, 8.282, 8.708], [2.065, 8.352, 4.433], [4.991, 0.222, 8.369], [10.391, 9.415, 5.115], [5.972, 3.494, 3.1], [3.471, 5.454, 7.771], [1.077, 6.568, 9.095], [9.931, 8.372, 10.659], [9.037, 4.152, 5.024], [2.639, 1.729, 9.582], [4.616, 7.282, 0.74], [8.628, 8.402, 2.691], [7.948, 5.457, 2.215], [9.63, 2.375, 8.194], [6.52, 9.871, 4.669], [8.512, 1.208, 5.47], [2.357, 1.857, 1.253], [4.513, 1.009, 2.928], [2.297, 2.849, 4.109], [7.242, 7.196, 9.461], [10.582, 5.535, 0.879], [9.994, 6.123, 3.918]]}}, "run_times": ["melt and quench on the learned potential PET-MAD-S 1.6 (with VASP's single points, to correct its pressure), 6 runs (99 to 101 atoms): 2,771 to 4,846 s each on 4 vCPUs (Intel Xeon).", "r²SCAN+rVV10 relaxation in VASP, 6 runs (99 to 101 atoms): 236 to 537 s each on 16 vCPUs (AMD EPYC, Intel Xeon).", "r²SCAN response to a field in VASP, 4 runs (99 to 101 atoms): 1,617 to 1,818 s each on 16 vCPUs (AMD EPYC, Intel Xeon).", "r²SCAN+rVV10 force constants in VASP, 4 runs (99 to 101 atoms): 341 to 1,579 s each on 16 vCPUs (AMD EPYC, Intel Xeon).", "r²SCAN+rVV10 elastic constants in VASP, 6 runs (99 to 101 atoms): 540 to 932 s each on 16 vCPUs (AMD EPYC, Intel Xeon).", "HSE06 levels in VASP, 4 runs (99 to 101 atoms): 170 to 197 s each on 16 vCPUs (AMD EPYC, Intel Xeon).", "r²SCAN optical spectrum in VASP, 4 runs (99 to 101 atoms): 353 to 782 s each on 16 vCPUs (AMD EPYC, Intel Xeon)."]}